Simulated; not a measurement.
{"formula": "SrAuAl", "space_group": "P4/nmm", "property": "relaxed structure and formation energy", "method": {"name": "r²SCAN", "program": "our DFT code", "known_error": "On alloys and other crystals with few anions or none in our tests, it missed measured formation enthalpies by 0.05 eV per atom and volumes by 1.5% on average. Its competing phases and elements may have used any of our builds. Put on one zero, their energies agreed within 0.13 meV per atom in nine of ten, but about one magnetic run in fifty ended in another state."}, "notes": ["A learned potential took the relaxation's first steps, and DFT finished it. No distortion of lower symmetry was looked for, except any that an order of spins or orbitals brings, so the crystal may be unstable against one.", "The values with spin–orbit coupling rest on a further run, with no atom moved. All the others leave it out. In our tests on six compounds, our DFT code and VASP differed by 0.01 eV per atom on average in the coupling's effect on the formation energy.", "The hull is built from a list of measured and predicted phases of these elements, in the same method. Most of those were relaxed by a learned potential and then loosely by DFT, which in a few left the potential's cell as it was.", "In our tests the cohesive energies of 22 transition metals missed by 0.4 eV per atom on average, and a compound carries its elements' errors in proportion.", "The states at the Fermi level are averaged over about 0.1 eV.", "The formation energy is relative to fcc Sr (ferromagnetic in r²SCAN, unlike the real metal; the moments lower that metal by about 8 meV per Sr atom), fcc Au and fcc Al."], "values": {"formation_energy_eV_per_atom": -0.663, "energy_above_hull_meV_per_atom": 18, "cohesive_energy_eV_per_atom": 3.6, "band_gap_eV": 0.0, "states_at_fermi_level_per_eV_per_atom": 0.52, "unenhanced_sommerfeld_coefficient_mJ_per_K2_per_mol_of_atoms": 1.23, "density_g_per_cm3": 6.99, "volume_Å3_per_atom": 24.68, "magnetic_order": "none", "formation_energy_with_spin_orbit_eV_per_atom": -0.692, "band_gap_with_spin_orbit_eV": 0.0, "states_at_fermi_level_with_spin_orbit_per_eV_per_atom": 0.52, "dimensions_of_bonding": 3, "is_polar": false, "nearest_neighbours_Å": {"Au–Al": 2.63, "Sr–Au": 3.35}, "neighbours": {"Sr": "5 Au (4 at 3.35 and 1 at 3.51 Å), 4 Al at 3.38 Å and 4 Sr at 3.94 Å", "Au": "4 Al at 2.63 Å and 5 Sr (4 at 3.35 and 1 at 3.51 Å)", "Al": "4 Au at 2.63 Å, 4 Al at 3.15 Å and 4 Sr at 3.38 Å [distorted cuboctahedron]"}, "lowest_mixture_of_other_formulas": [{"formula": "SrAuAl3", "space_group": "I4mm", "share_of_atoms": 0.556, "formation_energy_eV_per_atom": -0.539, "structure_is_by_analogy": true}, {"formula": "SrAu", "space_group": "P2_1/m", "share_of_atoms": 0.444, "formation_energy_eV_per_atom": -0.822, "structure_is_from": "the Materials Project"}], "energy_above_that_mixture_meV_per_atom": 2}, "structure": {"origin_choice": 2, "cell": {"a": 4.457, "c": 7.453}, "sites": [["Sr", "2c", 0.25, 0.25, 0.3417], ["Au", "2c", 0.25, 0.25, 0.8125], ["Al", "2a", 0.75, 0.25, 0]], "relaxed_in": "r²SCAN", "before_relaxation": {"source": "a calculated one from the Alexandria database", "space_group": "P4/nmm", "origin_choice": 2, "cell": {"a": 4.483, "c": 7.505}, "sites": [["Sr", "2c", 0.25, 0.25, 0.3421], ["Au", "2c", 0.25, 0.25, 0.8105], ["Al", "2a", 0.75, 0.25, 0]]}}, "notes_on_the_results": {"notes": ["The crystal lies 18 meV per atom above another structure of this formula, one from Alexandria in space group P2_13. That structure has a formation energy of −0.682 eV per atom and 26.6 Å³ per atom, and is listed with 12 atoms in its primitive cell. On its own mesh of k-points, that structure's gap is zero in r²SCAN.", "The relaxed crystal is itself among the listed phases, one from Alexandria.", "No lower state came from starting with parallel or opposed spins."]}, "run_times": {"relaxation_and_ground_state": ["The learned potential PET-MAD, first guess at the structure, which DFT may not use (6 atoms): 16 s on 4 vCPUs (AMD EPYC).", "Our DFT code, r²SCAN single point, 11 runs: from 5 s (6 atoms, 256 k-points, light settings) to 17 s (12 atoms, 128 k-points, spin-polarised, light settings) on 4 vCPUs (AMD EPYC), summing to 1.8 min.", "Our DFT code, r²SCAN single point (12 atoms, 108 k-points, spin-polarised, light settings): 9 s on 16 vCPUs (AMD EPYC).", "Our DFT code, r²SCAN relaxation (6 atoms, 294 k-points, 6 steps): 13 s on 4 vCPUs (AMD EPYC).", "Our DFT code, r²SCAN single point with band energies (6 atoms, 294 k-points, bands at 160 k-points): 11 s on 4 vCPUs (AMD EPYC).", "Our DFT code, r²SCAN single point with density of states (6 atoms, 128 k-points, 1,024-point k-mesh for the density of states): 14 s on 4 vCPUs (AMD EPYC).", "Our DFT code, r²SCAN+SOC single point with density of states (6 atoms, 128 k-points, 1,024-point k-mesh for the density of states): 13 s on 16 vCPUs (AMD EPYC).", "Together these used 17 vCPU-minutes."]}}